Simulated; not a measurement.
{"formula": "CsRb2CrO4", "space_group": "I-42m", "property": "band gap", "method": {"name": "HSE06, without phonons or spin–orbit coupling", "program": "dft", "known_error": "In our tests on 44 magnetic insulators of 3d metals, HSE06 missed the measured gap, mostly an edge of absorption, by 0.7 eV on average, and was usually too wide."}, "notes": ["The least direct gap is taken within one spin.", "HSE06 can hold up moments and open a false gap in a compound that is really a metal, as many with one d electron or a mixed valence are.", "Coordinates of k are in the reciprocal axes of the conventional cell.", "The remaining notes are on the crystal's structure and ground state.", "r²SCAN+U can choose the wrong magnetic order, or give one to a crystal that really has none."], "caution": "The crystal's structure or ground state is in some doubt; see the notes after the results.", "structure": {"cell": {"a": 6.694, "c": 7.659}, "sites": [["Cs", "2a", 0, 0, 0], ["Rb", "4d", 0, 0.5, 0.25], ["Cr", "2b", 0, 0, 0.5], ["O", "8i", 0.1515, 0.1515, 0.3792]], "relaxed_in": "r²SCAN+U (U = 1 eV on Cr)", "starting_structure": "a calculated one from the Alexandria database"}, "values": {"band_gap_eV": 2.33, "gap_type": "indirect", "valence_top_at": "zone-boundary point k = (0.5, 0, 0.5)", "conduction_bottom_at": "zone-boundary point k = (0, 0, 1)", "least_direct_gap_eV": 2.57, "least_direct_gap_at": "zone-boundary point k = (0, 0, 1)", "sizes_of_the_largest_moments_within_atomic_spheres_μB": {"Cr": 0.78}}, "ground_state": {"method": "r²SCAN+U", "program": "dft", "energy_above_hull_meV_per_atom": 46, "band_gap_eV": 0.59, "magnetic_order": "ferromagnetic", "kind_of_order_is_decided_in_this_method": false}, "notes_on_the_results": {"notes": ["Both edges belong to the majority spin.", "The remaining notes are on the crystal's structure and ground state.", "The magnetic order is undecided, since the lowest states are too close to rank with confidence.", "The gap depends on the order: in r²SCAN+U and on the same k-points, another state, with opposed spins and no net moment, has a gap that is 0.09 eV wider."]}, "run_times": {"this_property": ["HSE06 single point with band energies (8 atoms, 45 k-points, bands at 5 k-points, spin-polarised): 28 s on 16 vCPUs (Intel Xeon)."]}}